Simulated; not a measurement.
{"case": "Cl as an interstitial at the interface of C49-TiSi₂(021) on Si(110)", "method": "The results below are calculated by density functional theory, and not measured. Each follows the name of its functional. The learned potential PET-MAD relaxed 342 starting structures. From its lowest, the roomiest holes, forms found in other regions and displacements of the best, r²SCAN in our DFT code (PAW, 500 eV, Gaussian smearing of 0.1 eV) relaxed 34 to 0.02 eV/Å on a shifted 3×3 k-mesh, and gave the listed sites' values on 5×5. The slab has a dipole correction. Its two ends are held, at the distance that PET-MAD's relaxation or else the clean cell gave, unless r²SCAN's stress across it was over 0.3 GPa and so reset that. HSE06, also in our DFT code, ran on the whole cell at r²SCAN's structures. Its value is its difference from r²SCAN on 3×3, added to r²SCAN's. Taking that on 2×2 instead moves the energies and shifts that are given by up to 0.04 eV. For 3 of HSE06's sites our DFT code warned that a state with a gap or unpaired electrons might lie lower, which wasn't pursued. Band edges are the bulk crystal's in the same functional, placed in the cell by the potential at its atoms. For the lower density, only each region's lowest site, and any undistorted rival of a distorted one, were relaxed again by r²SCAN in a wider cell, with spin where they had it and values on 2×3. The meshes leave a change of under about 0.03 eV between the densities unresolved. A site has spin only where a moment is given. Nothing has spin–orbit coupling.", "check_against_measurements": "This method failed its check against measurements: r²SCAN missed 14 segregation and partition energies at silicides and germanides by 0.46 eV (root mean square), against 0.28 eV for guessing zero, though nearly all of those rest on one study each and about half weren't at equilibrium. Its shifts at the lowest site missed 22 measured changes in the effective barrier, mostly at unknown densities of dopant, by 0.26 eV, against 0.29 eV for guessing no change, and had the right sign for only 11 of the 15 that were 0.1 eV or more. No measurement tested the segregation energy from the semiconductor's interior, which site is lowest, the barriers themselves, or any value in HSE06 or at the lower density.", "numerical_checks": "In 24 cases at contacts, r²SCAN single points in VASP came within 0.08 eV of our DFT code's for one segregation energy each and any shift, and a finer k-mesh moved those by up to 0.04 eV. A longer search found no lower site for that energy but for a form of Se in Si that only a dense sheet can take. A slab thinner by a fifth moved four dopants' energies at one contact by up to 0.07 eV from the semiconductor's interior and 0.13 eV from the metal's.", "limits": "This is one ordered interface at 0 K, with one dopant atom in each cell. It has no steps, dislocations, vacancies, clusters or second phases, which can dominate a real sample, and nothing tests whether so much of the dopant would dissolve.", "interface": "Calculated figures here are r²SCAN's, unless another method is named. C49-TiSi₂ (space group Cmcm, with a = 3.53, b = 13.52 and c = 3.57 Å before straining) is laid with its (021) face on Si(110), and its [−1 0 0] direction along the semiconductor's [0 0 1]. The semiconductor has r²SCAN's own lattice, and the contact is strained to fit it, by +2.9% along that direction and +0.8% across it. That leaves it under a mean tension of 3.5 GPa, which a relaxed film lacks. That stress lowers a dopant's energy inside the contact by about 0.11 eV for each 5 Å³ that it adds, and does the opposite for one that shrinks the crystal. This orientation was picked because it fits a small cell, and needn't be the one in which a real film grows. The Si ends in a plane of 8 Si. The next plane has 1 Si, and the one over it 3 Si. The bonds from the semiconductor to the contact, up to 1.2 times the sum of the covalent radii, are 12 Si–Ti of 2.58 to 3.14 Å and 5 Si–Si of 2.30 to 2.45 Å. The slab has 29 Å of the semiconductor under 16 Å of the contact. The contact's far face is held on the strained crystal's sites, and is bare. Hydrogen closes every bond of the semiconductor's far face. The learned potential PET-MAD searched over where each crystal ends and how the two lie, with single atoms of Ti and Si added or removed, and r²SCAN relaxed 10 of its lowest structures. The lowest of those was taken. Short anneals with that potential then found no lower arrangement of the same atoms. The search may have missed a lower structure, and kept only abrupt ones, so any mixing or further reaction of the two crystals is left out. The structure wasn't compared with a measured one.", "definitions": "The segregation energy is that of the cell with Cl on the lowest site found at the interface, less that with it on the lowest found in one side's interior, both as an interstitial. It is negative where the dopant prefers the interface, which reaches from about 3.8 Å under the boundary to 3.2 Å over it. The boundary is the height at which Si, below, meets C49-TiSi₂. The energies in sites count from that lowest site at the interface. Every cell is neutral and has one dopant, so in an interior too the dopants form a sheet. Its carriers can pass to the other side, 1 to 2 nm away, so that reference isn't a bulk crystal's at a set Fermi level. The shift is the doped cell's barrier for electrons less the clean cell's, from the electrostatic potential at the deep atoms of each side, so that it includes any band bending in the first 1 to 2 nm. The barrier for holes changes by as much the other way. A barrier lies between the Fermi level and a band edge of bulk Si, and is negative where the Fermi level is in that band. Cl was also tried in place of Si or Ti, with DFT only where the potential put that near the lowest. Sites that replace different atoms are compared at the chemical potentials that the crystals Si and TiSi₂ set.", "warnings": ["In r²SCAN the fit leaves C49-TiSi₂ under a mean tension of 3.5 GPa, which can move a misfitting dopant's energy there by tenths of an eV from a relaxed film's.", "Some of these results are doubtful; see the notes after them."], "dopant_density_in_1e14_per_cm2": 1.19, "segregation_energy_eV": {"from the interior of Si": {"r2SCAN": -3.76, "HSE06": -3.74}, "from the interior of C49-TiSi₂": {"r2SCAN": -5.98, "HSE06": -6.24}}, "electron_barrier_shift_eV": {"r2SCAN": -0.12, "HSE06": -0.13}, "lowest_site_at_the_interface": {"relaxed_in": "r2SCAN", "place": "the interface", "sort": "as an interstitial", "height_over_the_boundary_A": 0.0, "neighbours": "1 Si at 2.25 Å and 2 Ti at 2.40 to 2.54 Å", "largest_move_of_another_atom_A": 0.9}, "partition_energy_eV": {"inside C49-TiSi₂ less inside Si": {"r2SCAN": 2.22, "HSE06": 2.51}}, "barriers_eV": {"r2SCAN": {"clean": {"for electrons": 0.41, "for holes": 0.37}, "doped": {"for electrons": 0.29, "for holes": 0.49}}, "HSE06": {"clean": {"for electrons": 0.56, "for holes": 0.59}, "doped": {"for electrons": 0.43, "for holes": 0.72}}}, "at_a_lower_density_in_r2SCAN": {"dopant_density_in_1e14_per_cm2": 0.6, "segregation_energy_eV": {"from the interior of Si": -3.72, "from the interior of C49-TiSi₂": -5.92}, "electron_barrier_shift_eV": -0.04, "neighbours_at_the_interface": "1 Si at 2.24 Å and 2 Ti at 2.38 to 2.54 Å"}, "over_all_sorts_of_site_in_r2SCAN": {"lowest_sort": {"at the interface": "as an interstitial", "inside Si": "as an interstitial", "inside C49-TiSi₂": "in place of Si"}, "segregation_energy_eV": {"from the interior of Si": -3.76, "from the interior of C49-TiSi₂": -3.43}, "electron_barrier_shift_eV": -0.12}, "sites": [{"relaxed_in": "r2SCAN", "place": "the interior of Si", "sort": "as an interstitial", "height_over_the_boundary_A": -17.5, "neighbours": "2 Si at 2.16 to 2.17 Å", "largest_move_of_another_atom_A": 0.8, "counts_as_the_interface": false, "energy_eV": {"r2SCAN": 3.76}, "raises_the_upper_ends_levels_against_the_lowers_by_eV": {"r2SCAN": 0.52}}, {"relaxed_in": "r2SCAN", "place": "the interior of Si", "sort": "as an interstitial", "height_over_the_boundary_A": -17.2, "neighbours": "2 Si at 2.16 to 2.17 Å", "largest_move_of_another_atom_A": 0.8, "counts_as_the_interface": false, "energy_eV": {"r2SCAN": 3.76, "HSE06": 3.74}, "raises_the_upper_ends_levels_against_the_lowers_by_eV": {"r2SCAN": 0.53}}, {"relaxed_in": "r2SCAN", "place": "the interface", "sort": "as an interstitial", "height_over_the_boundary_A": -1.7, "neighbours": "1 Si at 2.11 Å", "largest_move_of_another_atom_A": 2.1, "counts_as_the_interface": true, "energy_eV": {"r2SCAN": 1.51}, "electron_barrier_shift_eV": {"r2SCAN": -0.04}}, {"relaxed_in": "r2SCAN", "place": "the interface", "sort": "as an interstitial", "height_over_the_boundary_A": -1.3, "neighbours": "2 Si at 2.30 Å", "largest_move_of_another_atom_A": 1.0, "counts_as_the_interface": true, "energy_eV": {"r2SCAN": 1.92}, "electron_barrier_shift_eV": {"r2SCAN": -0.06}}, {"relaxed_in": "r2SCAN", "place": "the interface", "sort": "as an interstitial", "height_over_the_boundary_A": -0.1, "neighbours": "2 Ti at 2.43 to 2.49 Å", "largest_move_of_another_atom_A": 1.7, "counts_as_the_interface": true, "energy_eV": {"r2SCAN": 1.12}, "electron_barrier_shift_eV": {"r2SCAN": -0.12}}, {"relaxed_in": "r2SCAN", "place": "the interface", "sort": "as an interstitial", "height_over_the_boundary_A": 0.0, "neighbours": "1 Si at 2.25 Å and 2 Ti at 2.40 to 2.54 Å", "largest_move_of_another_atom_A": 0.9, "counts_as_the_interface": true, "energy_eV": {"r2SCAN": 0.0, "HSE06": 0.0}, "electron_barrier_shift_eV": {"r2SCAN": -0.12, "HSE06": -0.13}}, {"relaxed_in": "r2SCAN", "place": "the interior of C49-TiSi₂", "sort": "in place of Si", "height_over_the_boundary_A": 8.7, "neighbours": "4 Ti at 2.60 to 2.76 Å and 4 Si at 2.74 Å", "replaces_atom": 180, "counts_as_the_interface": false, "energy_eV": {"r2SCAN": 3.48}}, {"relaxed_in": "r2SCAN", "place": "the interior of C49-TiSi₂", "sort": "as an interstitial", "height_over_the_boundary_A": 9.7, "neighbours": "2 Ti at 2.32 to 2.48 Å", "largest_move_of_another_atom_A": 1.9, "counts_as_the_interface": false, "energy_eV": {"r2SCAN": 6.01}}, {"relaxed_in": "r2SCAN", "place": "the interior of C49-TiSi₂", "sort": "as an interstitial", "height_over_the_boundary_A": 10.0, "neighbours": "3 Si at 2.45 to 2.57 Å and 3 Ti at 2.59 to 2.61 Å", "largest_move_of_another_atom_A": 2.0, "counts_as_the_interface": false, "energy_eV": {"r2SCAN": 5.98, "HSE06": 6.24}}, {"relaxed_in": "r2SCAN", "place": "the interior of C49-TiSi₂", "sort": "in place of Si", "height_over_the_boundary_A": 10.2, "neighbours": "4 Ti at 2.61 to 2.74 Å and 2 Si at 2.72 to 2.73 Å", "replaces_atom": 204, "counts_as_the_interface": false, "energy_eV": {"r2SCAN": 3.43}}], "change_in_an_electrons_potential_energy": {"about": "In r²SCAN, with the dopant on that lowest site: the median over the other atoms in slices of 4 Å, against the deep atoms of Si.", "height_over_the_boundary_A": [-30, -27, -22, -17, -13, -9, -6, -2, 2, 6, 10, 14, 16], "eV": [0.0, 0.0, 0.0, 0.0, 0.0, 0.0, -0.01, 0.05, 0.11, 0.12, 0.12, 0.12, 0.11]}, "structures": {"about": "Cartesian positions in Å, both relaxed in r²SCAN. The doped one has the lowest site at the interface, and began from PET-MAD's relaxed structure. Atoms count from 1.", "cell": [[7.6993, 5.4442, 0.0], [-7.6993, 5.4442, 0.0], [0.0, 0.0, 60.3723]], "boundary_z": 37.36, "held_atoms": [1, 2, 3, 4, 13, 14, 15, 16, 25, 26, 27, 28, 37, 38, 39, 40, 49, 50, 51, 52, 53, 54, 55, 56, 190, 191, 193, 194, 208, 209, 211, 212, 226, 227, 229, 230], "clean": ["Si -1.937 8.172 7.717", "Si -3.861 4.068 7.717", "Si 7.688 5.440 9.626", "Si -1.936 6.799 9.626", "Si 1.914 2.717 11.548", "Si -0.011 9.523 11.548", "Si 3.839 5.439 13.472", "Si 1.914 1.356 13.472", "Si -1.936 2.718 15.397", "Si 3.839 4.078 15.397", "Si -0.010 5.439 17.322", "Si 5.764 6.801 17.322", "Si 1.913 2.728 7.717", "Si -0.012 9.512 7.717", "Si 3.838 5.440 9.626", "Si 1.913 1.355 9.626", "Si -1.936 2.718 11.548", "Si 3.838 4.078 11.548", "Si -0.011 5.439 13.473", "Si 5.763 6.801 13.472", "Si 1.914 8.162 15.396", "Si -0.011 4.079 15.397", "Si -3.860 5.440 17.321", "Si 1.914 6.800 17.321", "Si 1.913 8.172 7.717", "Si -0.012 4.067 7.717", "Si -3.861 5.440 9.626", "Si 1.913 6.799 9.626", "Si -1.936 8.162 11.548", "Si -3.861 4.078 11.548", "Si 7.688 5.439 13.471", "Si -1.936 6.801 13.472", "Si 1.914 2.718 15.397", "Si -0.011 9.523 15.396", "Si 3.839 5.439 17.322", "Si 1.914 1.357 17.322", "Si -1.937 2.728 7.717", "Si 3.838 4.068 7.717", "Si -0.011 5.440 9.626", "Si 5.763 6.800 9.626", "Si 1.914 8.162 11.548", "Si -0.011 4.078 11.548", "Si -3.861 5.439 13.472", "Si 1.914 6.801 13.472", "Si -1.935 8.162 15.397", "Si -3.860 4.079 15.397", "Si 7.689 5.440 17.320", "Si -1.935 6.801 17.322", "H -1.936 7.305 6.500", "H -3.862 4.935 6.500", "H 1.913 1.861 6.501", "H -0.012 10.379 6.500", "H 1.913 7.305 6.500", "H -0.012 4.935 6.501", "H -1.936 1.861 6.501", "H 3.838 4.935 6.501", "Si 1.914 8.162 19.245", "Si -0.010 4.079 19.248", "Si -3.860 5.440 21.171", "Si 1.915 6.800 21.169", "Si -1.934 8.161 23.096", "Si -3.860 4.079 23.096", "Si 7.689 5.441 25.011", "Si -1.935 6.800 25.022", "Si 1.916 2.719 26.953", "Si -0.009 9.522 26.929", "Si 3.842 5.436 28.877", "Si 1.915 1.363 28.883", "Si -1.944 2.722 30.797", "Si 3.851 4.063 30.800", "Si -1.935 8.162 19.246", "Si -3.860 4.079 19.246", "Si 7.689 5.440 21.167", "Si -1.935 6.800 21.171", "Si 1.915 2.718 23.099", "Si -0.010 9.523 23.089", "Si 3.841 5.439 25.023", "Si 1.915 1.358 25.025", "Si -1.938 2.720 26.947", "Si 3.841 4.078 26.949", "Si -0.011 5.435 28.881", "Si 5.762 6.803 28.871", "Si 1.909 8.163 30.771", "Si -0.017 4.080 30.818", "Si -1.935 2.718 19.246", "Si 3.840 4.079 19.247", "Si -0.010 5.439 21.173", "Si 5.764 6.801 21.171", "Si 1.915 8.162 23.092", "Si -0.010 4.079 23.099", "Si -3.861 5.440 25.021", "Si 1.915 6.799 25.016", "Si -1.934 8.160 26.947", "Si -3.862 4.082 26.947", "Si 7.690 5.448 28.841", "Si -1.933 6.797 28.873", "Si 1.913 2.721 30.821", "Si -0.007 9.532 30.751", "Si 1.915 2.718 19.247", "Si -0.010 9.523 19.244", "Si 3.840 5.439 21.172", "Si 1.915 1.357 21.173", "Si -1.935 2.718 23.096", "Si 3.840 4.078 23.097", "Si -0.010 5.439 25.026", "Si 5.764 6.802 25.021", "Si 1.916 8.160 26.937", "Si -0.010 4.077 26.953", "Si -3.863 5.441 28.875", "Si 1.915 6.795 28.858", "Si -1.920 8.156 30.798", "Si -3.868 4.080 30.800", "Si -0.016 5.416 32.767", "Si -1.931 1.365 32.726", "Si 1.970 8.216 34.485", "Si 0.027 4.072 34.738", "Si -3.828 5.177 36.768", "Si 1.849 7.325 36.621", "Si -3.853 5.446 32.722", "Si 1.914 6.763 32.666", "Si -2.017 8.195 34.639", "Si -3.829 4.114 34.658", "Si 0.054 10.661 36.359", "Si -2.172 6.932 36.632", "Si -0.839 9.582 38.281", "Si 3.836 5.439 32.712", "Si 1.926 1.373 32.760", "Si -1.928 2.738 34.653", "Si 3.776 4.157 34.702", "Si 0.058 5.795 36.368", "Si -1.783 1.261 36.507", "Si -0.927 5.861 38.452", "Si -0.009 0.020 32.652", "Si -1.951 6.802 32.733", "Si 1.923 2.638 34.775", "Si -0.028 9.418 34.446", "Si 3.695 5.748 36.577", "Si -5.761 6.617 36.711", "Si -0.884 2.389 38.343", "Si 3.460 3.811 37.837", "Ti -5.907 4.203 38.712", "Ti -2.708 4.162 39.197", "Si 3.177 4.163 40.140", "Si -0.045 4.115 39.810", "Ti -4.298 4.145 41.910", "Ti -1.010 4.147 42.243", "Si 5.409 4.145 40.952", "Si 4.766 4.153 43.231", "Si 1.624 4.154 42.867", "Si 0.838 9.595 41.258", "Si -0.685 9.585 44.054", "Si -5.241 4.147 44.416", "Ti 1.734 5.842 38.792", "Ti 5.031 5.885 39.145", "Si -4.489 6.006 39.908", "Si -0.051 0.528 39.714", "Ti 3.397 5.990 41.942", "Ti 6.713 5.953 42.242", "Si -2.392 5.982 40.961", "Si -2.950 5.960 43.251", "Si -6.068 5.946 42.853", "Si 0.809 5.967 41.312", "Si -0.700 5.972 44.057", "Si 2.452 5.966 44.427", "Ti 1.697 2.385 38.980", "Ti -2.565 7.814 39.154", "Si 3.210 7.746 39.802", "Si 0.053 7.771 39.653", "Ti -4.312 7.763 41.951", "Ti -0.957 7.783 42.200", "Si -2.394 2.307 40.921", "Si -2.949 2.338 43.232", "Si 1.637 7.789 42.833", "Si 0.769 2.312 41.362", "Si -0.705 2.331 44.064", "Si 2.441 2.332 44.429", "Ti -2.641 4.148 45.071", "Ti 0.670 4.152 45.345", "Si -1.275 9.592 46.350", "Si 3.281 4.152 45.997", "Ti -0.986 4.150 48.174", "Ti 2.315 4.150 48.453", "Si 0.960 9.592 47.187", "Si 0.353 9.594 49.489", "Si 4.948 4.151 49.139", "Si -3.594 4.150 47.578", "Ti 0.708 4.150 51.285", "Ti 3.945 4.150 51.566", "Si -5.113 4.150 50.340", "Si -5.576 4.150 52.676", "Si -1.013 9.594 52.303", "Si -1.942 4.149 50.745", "Si -3.331 4.150 53.500", "Si -0.195 4.150 53.872", "Ti 5.056 5.967 45.069", "Ti 0.673 0.514 45.343", "Si -1.281 5.969 46.355", "Si -4.418 5.962 45.999", "Ti 6.713 5.965 48.174", "Ti -5.383 5.964 48.455", "Si 0.956 5.967 47.187", "Si 0.351 5.966 49.490", "Si -2.754 5.965 49.140", "Si 4.107 5.963 47.577", "Ti 0.708 0.521 51.285", "Ti -3.752 5.963 51.568", "Si 2.586 5.966 50.338", "Si 2.124 5.965 52.676", "Si -1.013 5.965 52.303", "Si 5.756 5.965 50.746", "Si 4.368 5.965 53.500", "Si -0.195 0.521 53.872", "Ti -2.647 7.779 45.061", "Ti 0.677 7.780 45.339", "Si -1.287 2.333 46.361", "Si 3.283 7.781 45.998", "Ti -0.986 7.781 48.173", "Ti 2.317 7.780 48.454", "Si 0.953 2.332 47.187", "Si 0.351 2.336 49.490", "Si -2.751 2.336 49.141", "Si -3.595 7.779 47.579", "Ti 0.707 7.780 51.285", "Ti 3.947 7.779 51.566", "Si 2.587 2.335 50.339", "Si 2.124 2.336 52.676", "Si -1.013 2.336 52.303", "Si -1.943 7.779 50.749", "Si -3.331 7.780 53.500", "Si -0.195 7.780 53.872"], "doped": ["Si -1.937 8.172 7.493", "Si -3.861 4.068 7.493", "Si 7.688 5.440 9.402", "Si -1.936 6.799 9.402", "Si 1.907 2.726 11.322", "Si -0.018 9.531 11.327", "Si 3.826 5.459 13.249", "Si 1.902 1.376 13.252", "Si -1.953 2.747 15.174", "Si 3.821 4.108 15.178", "Si -0.034 5.479 17.100", "Si 5.741 6.840 17.103", "Si 1.913 2.728 7.494", "Si -0.012 9.512 7.493", "Si 3.838 5.440 9.402", "Si 1.913 1.355 9.402", "Si -1.943 2.726 11.323", "Si 3.831 4.087 11.328", "Si -0.023 5.459 13.249", "Si 5.751 6.820 13.252", "Si 1.896 8.191 15.173", "Si -0.029 4.108 15.178", "Si -3.883 5.479 17.096", "Si 1.891 6.840 17.103", "Si 1.913 8.172 7.493", "Si -0.012 4.067 7.494", "Si -3.861 5.440 9.402", "Si 1.913 6.799 9.402", "Si -1.943 8.170 11.322", "Si -3.868 4.087 11.327", "Si 7.676 5.459 13.248", "Si -1.948 6.820 13.251", "Si 1.896 2.747 15.174", "Si -0.028 9.552 15.176", "Si 3.816 5.479 17.100", "Si 1.891 1.396 17.103", "Si -1.937 2.728 7.494", "Si 3.838 4.068 7.494", "Si -0.011 5.440 9.402", "Si 5.763 6.800 9.402", "Si 1.907 8.170 11.322", "Si -0.018 4.088 11.328", "Si -3.873 5.459 13.247", "Si 1.902 6.820 13.252", "Si -1.953 8.191 15.173", "Si -3.878 4.108 15.176", "Si 7.666 5.479 17.098", "Si -1.959 6.840 17.103", "H -1.936 7.305 6.277", "H -3.862 4.935 6.277", "H 1.913 1.861 6.277", "H -0.012 10.379 6.276", "H 1.913 7.305 6.277", "H -0.012 4.935 6.277", "H -1.936 1.861 6.277", "H 3.838 4.935 6.277", "Si 1.886 8.210 19.024", "Si -0.039 4.128 19.030", "Si -3.894 5.500 20.943", "Si 1.881 6.859 20.954", "Si -1.973 8.232 22.876", "Si -3.899 4.148 22.868", "Si 7.647 5.520 24.794", "Si -1.979 6.882 24.806", "Si 1.867 2.812 26.733", "Si -0.056 9.613 26.718", "Si 3.789 5.539 28.669", "Si 1.861 1.466 28.665", "Si -1.993 2.825 30.596", "Si 3.790 4.181 30.600", "Si -1.963 8.211 19.025", "Si -3.889 4.128 19.024", "Si 7.656 5.499 20.947", "Si -1.969 6.861 20.954", "Si 1.876 2.789 22.878", "Si -0.048 9.593 22.875", "Si 3.797 5.519 24.807", "Si 1.872 1.439 24.807", "Si -1.985 2.807 26.732", "Si 3.793 4.171 26.740", "Si -0.067 5.535 28.665", "Si 5.713 6.901 28.666", "Si 1.848 8.266 30.576", "Si -0.076 4.198 30.609", "Si -1.964 2.767 19.025", "Si 3.811 4.128 19.030", "Si -0.044 5.499 20.952", "Si 5.731 6.860 20.955", "Si 1.876 8.230 22.875", "Si -0.050 4.149 22.883", "Si -3.904 5.521 24.783", "Si 1.871 6.879 24.806", "Si -1.982 8.253 26.730", "Si -3.910 4.169 26.702", "Si 7.640 5.545 28.631", "Si -1.986 6.903 28.660", "Si 1.853 2.839 30.598", "Si -0.062 9.644 30.553", "Si 1.886 2.767 19.025", "Si -0.038 9.572 19.026", "Si 3.806 5.499 20.953", "Si 1.881 1.417 20.955", "Si -1.974 2.787 22.878", "Si 3.801 4.149 22.883", "Si -0.055 5.519 24.807", "Si 5.721 6.880 24.809", "Si 1.867 8.248 26.727", "Si -0.061 4.168 26.738", "Si -3.915 5.545 28.608", "Si 1.858 6.894 28.659", "Si -1.979 8.274 30.588", "Si -3.924 4.175 30.504", "Si -0.082 5.553 32.555", "Si -1.992 1.473 32.540", "Si 1.892 8.301 34.383", "Si -0.069 4.200 34.507", "Si -3.900 5.805 35.945", "Si 1.790 7.240 36.480", "Si -3.920 5.580 32.366", "Si 1.860 6.894 32.504", "Si -2.060 8.335 34.441", "Si -3.892 4.218 34.239", "Si -0.024 10.757 36.232", "Si -2.046 7.152 36.491", "Si -0.811 9.583 38.205", "Si 3.775 5.553 32.525", "Si 1.860 1.504 32.538", "Si -1.988 2.832 34.485", "Si 3.725 4.275 34.512", "Si -0.034 5.793 36.251", "Si -1.825 1.367 36.385", "Si -0.952 5.786 38.396", "Si -0.058 0.133 32.463", "Si -2.012 6.931 32.526", "Si 1.835 2.808 34.540", "Si -0.074 9.556 34.282", "Si 3.695 5.746 36.461", "Si -5.922 6.866 36.496", "Si -0.869 2.331 38.324", "Si 3.472 3.844 37.794", "Ti -5.950 4.051 38.829", "Ti -2.627 4.098 39.350", "Si 3.179 4.139 40.103", "Si -0.002 4.082 39.780", "Ti -4.289 4.103 41.920", "Ti -0.979 4.106 42.243", "Si 5.420 4.101 40.924", "Si 4.792 4.113 43.218", "Si 1.639 4.115 42.855", "Si 0.836 9.537 41.282", "Si -0.671 9.552 44.058", "Si -5.231 4.117 44.418", "Ti 1.747 5.856 38.752", "Ti 5.047 5.869 39.144", "Si -4.494 5.971 39.928", "Si -0.020 0.467 39.680", "Ti 3.414 5.935 41.955", "Ti 6.735 5.912 42.237", "Si -2.372 5.968 40.969", "Si -2.939 5.933 43.255", "Si -6.054 5.914 42.850", "Si 0.822 5.937 41.294", "Si -0.685 5.940 44.056", "Si 2.463 5.929 44.430", "Ti 1.735 2.343 38.925", "Ti -2.565 7.771 39.085", "Si 3.214 7.655 39.916", "Si 0.019 7.725 39.631", "Ti -4.298 7.732 41.936", "Ti -0.955 7.745 42.210", "Si -2.352 2.237 40.957", "Si -2.937 2.295 43.248", "Si 1.645 7.742 42.839", "Si 0.797 2.270 41.331", "Si -0.687 2.296 44.062", "Si 2.454 2.303 44.424", "Ti -2.631 4.121 45.067", "Ti 0.681 4.120 45.342", "Si -1.267 9.567 46.351", "Si 3.292 4.123 45.996", "Ti -0.977 4.130 48.174", "Ti 2.323 4.131 48.453", "Si 0.968 9.569 47.186", "Si 0.358 9.581 49.488", "Si 4.954 4.135 49.138", "Si -3.584 4.129 47.576", "Ti 0.710 4.143 51.286", "Ti 3.947 4.142 51.565", "Si -5.109 4.137 50.340", "Si -5.576 4.150 52.676", "Si -1.013 9.594 52.304", "Si -1.939 4.139 50.744", "Si -3.331 4.150 53.500", "Si -0.195 4.150 53.872", "Ti 5.068 5.933 45.072", "Ti 0.687 0.489 45.343", "Si -1.270 5.943 46.354", "Si -4.408 5.937 45.997", "Ti 6.722 5.947 48.174", "Ti -5.376 5.945 48.456", "Si 0.966 5.943 47.187", "Si 0.356 5.952 49.489", "Si -2.746 5.949 49.139", "Si 4.115 5.941 47.575", "Ti 0.710 0.513 51.286", "Ti -3.750 5.955 51.568", "Si 2.590 5.954 50.339", "Si 2.124 5.965 52.676", "Si -1.013 5.965 52.304", "Si 5.758 5.956 50.747", "Si 4.368 5.965 53.500", "Si -0.195 0.521 53.872", "Ti -2.635 7.749 45.062", "Ti 0.688 7.750 45.341", "Si -1.273 2.309 46.358", "Si 3.294 7.751 45.998", "Ti -0.979 7.760 48.173", "Ti 2.325 7.762 48.454", "Si 0.963 2.309 47.188", "Si 0.357 2.322 49.491", "Si -2.745 2.320 49.141", "Si -3.587 7.758 47.579", "Ti 0.709 7.772 51.284", "Ti 3.950 7.772 51.565", "Si 2.591 2.323 50.340", "Si 2.124 2.336 52.676", "Si -1.013 2.336 52.304", "Si -1.941 7.769 50.750", "Si -3.331 7.780 53.500", "Si -0.195 7.780 53.872", "Cl -3.902 4.031 37.321"]}, "notes_on_the_results": {"warnings": ["Inside C49-TiSi₂, r²SCAN puts Cl 2.55 eV lower in place of Si, so the main value from there isn't counted from its lowest site."]}, "run_times": ["r²SCAN relaxation in our DFT code, 50 runs (230 to 231 atoms): 258 to 1,437 s each on 16 vCPUs (AMD EPYC, Intel Xeon).", "search of the dopant's sites with the learned potential PET-MAD (230 atoms): 1,107 s on 16 vCPUs (AMD EPYC).", "r²SCAN single point in our DFT code, 21 runs (2 to 231 atoms): 3 to 922 s each on 16 vCPUs (AMD EPYC).", "r²SCAN relaxation in our DFT code, 11 runs (231 to 461 atoms): 373 to 1,209 s each on 32 vCPUs (AMD EPYC).", "r²SCAN single point in our DFT code, 6 runs (231 to 461 atoms): 338 to 708 s each on 32 vCPUs (AMD EPYC).", "HSE06 single point in our DFT code, 4 runs (230 to 231 atoms): 353 to 522 s each on 60 vCPUs (AMD EPYC, Intel Xeon).", "HSE06 single point in our DFT code, 4 runs (230 to 231 atoms): 172 to 332 s each on 32 vCPUs (AMD EPYC).", "r²SCAN band edges of a bulk crystal in our DFT code, 2 runs (2 atoms): 5 s each on 16 vCPUs (AMD EPYC).", "HSE06 band edges of a bulk crystal in our DFT code (2 atoms): 7 s on 16 vCPUs (AMD EPYC)."]}